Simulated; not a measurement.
{"formula": "Fe2CoAl", "space_group": "F-43m", "property": "relaxed structure and formation energy", "method": {"name": "r²SCAN", "program": "dft", "known_error": "On magnetic metals in our tests, it missed measured formation enthalpies by 0.08 eV per atom and volumes by 2% on average. Its competing phases and elements may have used one too. Put on one zero, their energies agreed within 0.13 meV per atom in nine of ten, but about one magnetic run in fifty ended in another state."}, "notes": ["A learned potential took the relaxation's first steps, and DFT finished it. No distortion of lower symmetry was looked for, except any that an order of spins or orbitals brings, so the crystal may be unstable against one.", "The hull is built from a list of measured and predicted phases of these elements, in the same method. Most of those were relaxed by a learned potential and then loosely by DFT, which in a few left the potential's cell as it was.", "In our tests the cohesive energies of 22 transition metals missed by 0.4 eV per atom on average, and a compound carries its elements' errors in proportion.", "The states at the Fermi level are averaged over about 0.1 eV.", "A label such as Fe1 counts that element's sites, in the structure's order.", "The formation energy is relative to ferromagnetic bcc Fe, ferromagnetic fcc Co (lower in r²SCAN than its usual form) and fcc Al.", "r²SCAN puts the magnetic metals Cr, Fe and Co too low in energy beside many of their compounds, so one that has been made can seem unstable, most of all where that element is among its competing phases. In our tests, the formation energies of CoSb, Co₂P, Zr₂Co, HfCo₂, FeGe, FeSi and Cr₃Si lay about 0.1 to 0.2 eV per atom above measured ones, but those of Pt's alloys with Cr or Fe (CrPt₃, FePt, FePt₃ and Fe₃Pt) lay about as far below.", "r²SCAN can give a metal moments that are too large, or that the real one lacks, and can choose the wrong order."], "values": {"formation_energy_eV_per_atom": -0.221, "energy_above_hull_meV_per_atom": 69, "cohesive_energy_eV_per_atom": 4.63, "band_gap_eV": 0.0, "states_at_fermi_level_per_eV_per_atom": 0.8, "unenhanced_sommerfeld_coefficient_mJ_per_K2_per_mol_of_atoms": 1.88, "density_g_per_cm3": 7.04, "volume_Å3_per_atom": 11.66, "magnetic_order": "ferromagnetic", "kind_of_order_is_decided_in_this_method": true, "net_moment_μB_per_formula_unit": 6.16, "dimensions_of_bonding": 3, "is_polar": false, "nearest_neighbours_Å": {"Fe–Al": 2.47, "Fe–Co": 2.47}, "neighbours": {"Fe1": "4 Al at 2.47 Å, 4 Fe at 2.47 Å and 6 Co at 2.86 Å", "Fe2": "4 Co at 2.47 Å, 4 Fe at 2.47 Å and 6 Al at 2.86 Å", "Co": "10 Fe (4 at 2.47 and 6 at 2.86 Å) and 4 Al at 2.47 Å", "Al": "10 Fe (4 at 2.47 and 6 at 2.86 Å) and 4 Co at 2.47 Å"}, "lowest_mixture_of_other_formulas": [{"formula": "Fe3Al", "space_group": "R-3m", "share_of_atoms": 0.5, "formation_energy_eV_per_atom": -0.188, "structure_is_from": "our own calculations"}, {"formula": "Co2FeAl", "space_group": "Fm-3m", "share_of_atoms": 0.5, "formation_energy_eV_per_atom": -0.393, "structure_is_from": "the Materials Project"}], "energy_above_that_mixture_meV_per_atom": 69}, "structure": {"cell": {"a": 5.714}, "sites": [["Fe", "4a", 0, 0, 0], ["Fe", "4c", 0.25, 0.25, 0.25], ["Co", "4b", 0.5, 0.5, 0.5], ["Al", "4d", 0.75, 0.75, 0.75]], "relaxed_in": "r²SCAN", "before_relaxation": {"source": "a calculated one from the Open Quantum Materials Database", "space_group": "F-43m", "cell": {"a": 5.671}, "sites": [["Fe", "4a", 0, 0, 0], ["Fe", "4c", 0.25, 0.25, 0.25], ["Co", "4b", 0.5, 0.5, 0.5], ["Al", "4d", 0.75, 0.75, 0.75]]}}, "notes_on_the_results": {"notes": ["Learned potentials relaxed some other structures of this formula and put them higher, and DFT didn't calculate them. The nearest is in space group Fm-3m, and is estimated to lie about 90 meV per atom higher.", "The relaxed crystal is itself among the listed phases, one from OQMD."]}, "run_times": {"relaxation_and_ground_state": ["r²SCAN single point, 7 runs: from 4 s (4 atoms, 1,024 k-points, spin-polarised, light settings) to 20 s (8 atoms, 512 k-points, spin-polarised, light settings) on 4 vCPUs (AMD EPYC), summing to 88 s.", "r²SCAN single point, 2 runs (16 atoms, spin-polarised): 16 s (256 k-points, light settings) and 30 s (490 k-points) on 16 vCPUs.", "r²SCAN relaxation (4 atoms, 1,024 k-points, spin-polarised, 8 steps): 14 s on 4 vCPUs (AMD EPYC).", "r²SCAN relaxation, 4 runs (spin-polarised): from 9 s (8 atoms, 500 k-points, 5 steps) to 30 s (16 atoms, 210 k-points, 6 steps) on 16 vCPUs (AMD EPYC), summing to 73 s.", "r²SCAN single point, 6 runs (spin-polarised, light settings): from 28 s (4 atoms, 1,024 k-points) to 2.1 min (8 atoms, 512 k-points) on 4 vCPUs (AMD EPYC), summing to 5.3 min.", "r²SCAN single point with band energies (4 atoms, 17×17×17 k-mesh, bands at 145 k-points, spin-polarised): 23 s on 4 vCPUs (AMD EPYC).", "Together these used 61 vCPU-minutes."]}}